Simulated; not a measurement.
{"material": "amorphous Ge₄₁As₂₁Te₂₂Se₁₆", "family": "infrared chalcogenide glasses", "design": {"base": "Ge", "second": "Se", "second_percent": 16, "third": "Te", "third_percent": 22, "fourth": "As", "fourth_percent": 21}, "nominal_atomic_percent": {"As": 21.0, "Ge": 41.0, "Se": 16.0, "Te": 22.0}, "method": "A learned potential (a NEP) cooled 6 melts of about 100 atoms (starting temperature 1200 K) at 0.7 K/ps, under 0.3 GPa, and another, PET-MAD, annealed them. r²SCAN+rVV10 then relaxed each glass's atoms and volume at 0 K. The melts were cooled under a load, which was chosen to bring six trial glasses near their measured densities. So fast a quench leaves more disorder than a real glass has, and the composition may really crystallise or unmix. The cells were relaxed in r²SCAN+rVV10 at one k-point, without spin, first by VASP and then more tightly by our DFT code, which moved a cell's atoms by up to 0.18 Å. The density, the neighbours, the spectrum and HSE06's levels are our DFT code's, of the cells as it left them. The moduli, the formation energy and any dielectric constant are VASP's, of the cells as VASP had left them. A cell counts as relaxed if no force is over 0.15 eV/Å. A learned potential proposes how the ions follow a strain or a field, and directions in which it slides are pinned. That can leave one cell's modulus a fifth too high. The moduli are Voigt's averages, an upper bound. Neighbours are counted within 0.4 Å of the sum of their covalent radii but not across four-membered rings, and their means are over the atoms. The mean bond length averages each kind of bond's median. The formation energy is from the elements' crystals and molecules, whose runs had their own cutoff and k-meshes, with no correction. The electrons' responses are plain r²SCAN's. The spectrum is our DFT code's, of independent electrons on a 2×2×2 mesh, with the empty bands raised by HSE06's shift. Tauc's line is fitted where α is 100,000 to 400,000 per cm. The index is at 1550 nm, from that spectrum alone. The index leaves out the defects' absorption, below the Tauc gap or under 0.25 eV in r²SCAN. A nearly gapless cell's index can be a fifth from the others'. In plain r²SCAN the mean gap of the cells is 0.50 eV at Γ, but 0.30 eV on the spectrum's mesh, so a gap at Γ can overstate a cell's band gap.", "check_against_measurements": {"summary": "Against measurements on chalcogenide films and glasses, this method's mean error, and its root-mean-square error in a change, were: density 3% low and 4% (32 cases, and 1 with no value); Young's modulus 14% low and 20% (32 cases); index 7% high and 11% (18 cases); dielectric constant κ 4% high and 24% (8 cases, and 2 with no value); Tauc gap 22% low and 29% (27 cases). Over amorphous materials of all sorts, they were 1% high and 2% for 50 bond lengths, and 1% high and 13% for 53 coordination numbers. Between like materials the Tauc gap did no better than predicting no change. There were too few cases to judge dielectric constant κ. No formation energy or thermal conductivity was compared. The check didn't have our DFT code's relaxation, spectra and levels, so the errors with those are untested.", "properties": {"density": {"bar": "met", "least_change_taken_as_resolved": "10%"}, "Young's modulus": {"bar": "missed, with an error in a change of 20%, against a bar of 13% and 44% for predicting no change", "least_change_taken_as_resolved": "22%"}, "refractive index": {"bar": "missed, with an error in a change of 11%, against a bar of 3.5% and 22% for predicting no change", "least_change_taken_as_resolved": "13%"}, "mean bond length": {"bar": "missed, with an error in a change of 2.7% among films, against a bar of 2% and 22% for predicting no change", "least_change_taken_as_resolved": "4%"}, "mean coordination number": {"bar": "missed, with an error in a change of 13% (15% among films), against a bar of 10% and 69% for predicting no change", "least_change_taken_as_resolved": "17%"}}, "failed": {"Tauc gap, between like materials": "an error in a change of 29%, against a bar of 9% and 24% for predicting no change"}}, "density_g_per_cm3": {"mean": 5.143, "standard_error": 0.024, "cells": 6}, "youngs_modulus_gpa": null, "refractive_index": null, "tauc_gap_ev": {"mean": 0.631, "standard_error": 0.069, "cells": 6}, "mean_coordination": {"mean": 3.04, "standard_error": 0.012, "cells": 6}, "mean_bond_length_angstrom": {"mean": 2.544, "standard_error": 0.008, "cells": 6}, "formation_energy_ev_per_atom": {"mean": 0.021, "standard_error": 0.003, "cells": 6}, "reuss_lower_bound_on_youngs_modulus_gpa": null, "neighbours": {"As": {"As": {"number": 0.937, "median_distance_angstrom": 2.482}, "Ge": {"number": 1.873, "median_distance_angstrom": 2.486}, "Se": {"number": 0.056, "median_distance_angstrom": 2.399}, "Te": {"number": 0.254, "median_distance_angstrom": 2.646}}, "Ge": {"As": {"number": 0.959, "median_distance_angstrom": 2.486}, "Ge": {"number": 0.707, "median_distance_angstrom": 2.531}, "Se": {"number": 0.846, "median_distance_angstrom": 2.436}, "Te": {"number": 1.15, "median_distance_angstrom": 2.68}}, "Se": {"As": {"number": 0.073, "median_distance_angstrom": 2.399}, "Ge": {"number": 2.167, "median_distance_angstrom": 2.436}}, "Te": {"As": {"number": 0.242, "median_distance_angstrom": 2.646}, "Ge": {"number": 2.144, "median_distance_angstrom": 2.68}}}, "spectrum": {"note": "Near and below the gap it includes the defect states that so fast a quench leaves. There one cell's transition can dominate, and so coarse a mesh can exaggerate it. Points that those lowest transitions dominate are left out.", "photon_energy_ev": [0.1, 1.1, 1.6, 2.1, 2.6, 3.1, 3.6], "epsilon_2": [0.0, 5.251, 8.738, 11.273, 13.065, 14.038, 14.554]}, "each_cells_hse06_gap_between_levels_at_gamma_ev": [0.919, 0.616, 0.621, 0.583, 0.842, 0.882], "hse06_shift_of_the_spectrum_ev": 0.3, "each_cells_refractive_index": [3.98, 4.432, null, null, 4.111, 3.875], "notes_on_the_results": {"why_null": "Values of refractive_index and each_cells_refractive_index that aren't known to be sound are left out. Values of youngs_modulus_gpa and reuss_lower_bound_on_youngs_modulus_gpa that aren't known to be sound are left out.", "remarks": ["Cell 2 gave no response to a field. As VASP had left it, its gap in r²SCAN is under 0.25 eV, which is too narrow for a finite field.", "Cell 3 gave no response to a field. As VASP had left it, its gap in r²SCAN is under 0.25 eV on the spectrum's finer mesh, which is too narrow for a finite field, and its response is left out.", "Cell 4 gave no response to a field. As VASP had left it, its gap in r²SCAN is under 0.25 eV on the spectrum's finer mesh, which is too narrow for a finite field, and its response is left out.", "HSE06's highest filled and lowest empty levels at Γ may be a defect's.", "HSE06's shift is how much further apart it puts the six levels on each side of the gap, on average, than r²SCAN does.", "Tauc's line is fitted to the cells' mean r²SCAN spectrum of independent electrons, raised by HSE06's shift, where α is 100,000 to 400,000 cm⁻¹.", "The cells that have a spectrum have a mean density of 5.143 g/cm³."]}, "run_times": ["melt and quench on a learned NEP in LAMMPS, and an anneal on PET-MAD-S 1.6, 6 runs (98 to 102 atoms): 881 to 931 s each on 4 vCPUs (Intel Xeon).", "r²SCAN+rVV10 relaxation in our DFT code, 6 runs (98 to 102 atoms): 65 to 164 s each on 8 vCPUs (AMD EPYC, Intel Xeon).", "r²SCAN optical spectrum and HSE06 levels in our DFT code, 6 runs (98 to 102 atoms): 98 to 245 s each on 16 vCPUs (AMD EPYC, Intel Xeon)."]}